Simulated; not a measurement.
{"formula": "In3AlSb4", "space_group": "P-43m", "property": "Seebeck coefficient against doping and temperature", "of": {"carriers": "electrons"}, "method": {"name": "Boltzmann equation at a constant relaxation time, on HSE06's bands with spin–orbit coupling, as our own script fitted them to its levels and r²SCAN's", "program": "The DFT code and BoltzTraP2 26.3.1", "known_error": "In our tests on 16 doped crystals with gaps under 1 eV in r²SCAN, it missed 66 measured coefficients by 20 μV/K in the median, and nine in ten by under 70."}, "notes": ["BoltzTraP2 interpolated the bands from 82 k-points that symmetry leaves distinct, and misses further points near the edges by about 1 meV.", "Each mass is that of one parabolic band with as many electrons and the same conductivity or Seebeck coefficient. Those are of the electrons alone, and count the undoped crystal's own among them.", "While one sign of carrier conducts, the coefficient depends on how the relaxation time changes with energy, and not on its length. The second set of values has scattering in proportion to the density of states, which in doped crystals missed measurements by more, nearly always falling short, and sometimes had the wrong sign.", "Doping only moves the Fermi level in the static crystal's bands, which is crude at 10²¹ per cm³. Phonon drag and polarons are left out, and whether the crystal can be so doped or so heated isn't calculated.", "The remaining notes are on the crystal's structure and ground state.", "Without spin–orbit coupling, a narrow gap in r²SCAN+rVV10 of a compound of Sb, Te, Hg or Tl can be too wide as well as too narrow.", "With spin–orbit coupling a gap in r²SCAN+rVV10 is usually too narrow, so it needn't be nearer the real one than the gap without."], "caution": "Some of these results are doubtful; see the notes after them.", "values": {"net_doping_per_cm3": [1e+18, 1e+19, 1e+20, 1e+21], "seebeck_coefficient_microvolt_per_K": {"300 K": [-120, -43, -61, null], "600 K": [-210, -109, -111, null], "900 K": [-300, -192, -152, null]}, "seebeck_coefficient_with_scattering_by_density_of_states_microvolt_per_K": {"300 K": [-70, 2, -3, null], "600 K": [-136, -7, 36, null], "900 K": [-194, -42, 43, null]}, "conductivity_over_relaxation_time_1e18_per_ohm_m_s": {"300 K": [0.52, 3.4, 17, null], "600 K": [0.45, 3.1, 17, null], "900 K": [0.36, 2.6, 16, null]}, "undoped_seebeck_coefficient_microvolt_per_K": {"600 K": -366, "900 K": -249}, "undoped_seebeck_coefficient_with_scattering_by_density_of_states_microvolt_per_K": {"600 K": -477, "900 K": -313}, "undoped_conductivity_over_relaxation_time_1e18_per_ohm_m_s": {"600 K": 0.0083, "900 K": 0.098}, "undoped_carriers_of_each_sign_per_cm3": {"600 K": 1.5e+16, "900 K": 2.3e+17}, "fermi_level_above_the_conduction_band_bottom_eV": {"300 K": [0.07, 0.28, 0.5, null], "600 K": [0.03, 0.24, 0.47, null], "900 K": [-0.04, 0.18, 0.44, null]}, "conductivity_mass_in_electron_masses": {"300 K": [0.054, 0.083, 0.17, null], "600 K": [0.063, 0.092, 0.17, null], "900 K": [0.082, 0.11, 0.18, null]}, "seebeck_mass_in_electron_masses": {"300 K": [0.045, 0.067, 0.45, null], "600 K": [0.052, 0.093, 0.44, null], "900 K": [0.082, 0.14, 0.45, null]}, "highest_power_factor_over_relaxation_time_1e10_W_per_m_K2_s": {"300 K": 6.4, "600 K": 22, "900 K": 43}, "doping_at_that_power_factor_per_cm3": {"300 K": 1e+20, "600 K": 1e+20, "900 K": 2e+20}, "seebeck_coefficient_at_that_power_factor_microvolt_per_K": {"300 K": -61, "600 K": -105, "900 K": -136}, "with_a_coefficient_of_at_least_100_microvolt_per_K": {"highest_power_factor_over_relaxation_time_1e10_W_per_m_K2_s": {"300 K": 0.76}, "doping_at_that_power_factor_per_cm3": {"300 K": 7e+17}, "seebeck_coefficient_at_that_power_factor_microvolt_per_K": {"300 K": -139}}, "gap_of_these_bands_eV": 0.6}, "structure": {"cell": {"a": 6.427}, "sites": [["In", "3c", 0, 0.5, 0.5], ["Al", "1a", 0, 0, 0], ["Sb", "4e", 0.2415, 0.2415, 0.2415]], "relaxed_in": "r²SCAN+rVV10", "starting_structure": "an ordered model of a disordered alloy, made by putting other elements into a structure from the Materials Project or the Crystallography Open Database and relaxing it with the learned potential PET-OMat"}, "ground_state": {"method": "r²SCAN+rVV10", "program": "dft", "energy_above_hull_meV_per_atom": 6, "magnetic_order": "none"}, "notes_on_the_results": {"notes": ["The bands are r²SCAN's, corrected by a fit to HSE06's own levels at 46 k-points. Near the edges the fit misses a point that is left out of it by about 1 meV, on average.", "The bands have a gap of 0.60 eV, against a gap of 0.39 eV in r²SCAN with spin–orbit coupling.", "Within 0.3 eV of their bottom, the conduction bands have minima at Γ (one valley).", "The undoped crystal's own electrons and holes change the coefficient by 10 μV/K or more up to 10¹⁸ per cm³ at 900 K, and the second set's often at heavier doping and lower temperature too. Those values hang on the gap, and on giving electrons and holes the same relaxation time.", "The undoped values hang on the gap, and the coefficient above all on the assumption that electrons and holes have the same relaxation time. At 600 K they hold only for a perfect crystal, since a real one's defects can outnumber so few carriers. At 300 K the gap is too wide for the sums to give them.", "A null Seebeck coefficient at one doping is where the Fermi level would lie over 0.5 eV beyond the gap, which wasn't calculated.", "The highest power factor is sought among the dopings of 10¹⁷ to 10²¹ per cm³ that give the coefficient the carriers' own sign, and leave the Fermi level within 0.5 eV of the gap. At 300, 600 and 900 K it is still rising at one of those limits. At 300 K its coefficient is under 100 μV/K in size, so the carriers' own conduction of heat would leave a poor thermoelectric.", "The remaining notes are on the crystal's structure and ground state.", "Another structure of this formula, one built by analogy with a form of In₃GaSb₄, in space group I-42m, lies 5 meV per atom below the crystal."]}, "run_times": {"this_property": ["r²SCAN single point, 2 runs (8 atoms): 11 s (32 k-points) and 18 s (128 k-points) on 4 vCPUs (Intel Xeon).", "r²SCAN single point with band energies, 2 runs (8 atoms, 5×5×5 k-mesh): 15 s (bands at 14 k-points) and 20 s (bands at 36 k-points) on 4 vCPUs (Intel Xeon).", "r²SCAN+SOC single point with band energies, 4 runs (8 atoms, 5×5×5 k-mesh): from 7 s (bands at 14 k-points) to 25 s (bands at 50 k-points) on 16 vCPUs (AMD EPYC), summing to 61 s.", "r²SCAN+SOC single point with band energies, 2 runs (8 atoms, 5×5×5 k-mesh): 17 s (bands at 4 k-points) and 18 s (bands at 3 k-points) on 4 vCPUs (AMD EPYC).", "Gaussian-process model of a hybrid's correction to the bands, 4 runs: 1 to 2 s each on 4 vCPUs (AMD EPYC), summing to 7 s.", "HSE06+SOC single point with band energies, 3 runs (8 atoms, 3×3×3 k-mesh, light settings): from 2.4 min (bands at 12 k-points) to 4.1 min (bands at 18 k-points) on 16 vCPUs (AMD EPYC), summing to 9.4 min.", "BoltzTraP2, band interpolation and Boltzmann transport (8 atoms, 20 bands, 82 irreducible k-points): 7 s on 4 vCPUs (AMD EPYC).", "BoltzTraP2, band interpolation and search for valleys (8 atoms, 20 bands, 82 irreducible k-points): 5 s on 4 vCPUs (AMD EPYC).", "Together these used 2.9 vCPU-hours."]}}